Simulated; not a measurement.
{"formula": "Hf4SnC3", "space_group": "P6_3/mmc", "property": "plasma frequency and Fermi velocity", "method": {"name": "r²SCAN", "program": "The DFT code and BoltzTraP2 26.3.1", "known_error": "In our tests on 28 metals, its plasma frequencies missed the measured ones by 13% in the median and were mostly too high, most of all in the magnets Fe and FeSn, at 1.7 and 2.6 times the measured."}, "notes": ["BoltzTraP2 interpolated the bands from 588 irreducible k-points. The sums over the Fermi surface are at 300 K, without spin–orbit coupling. The plasma frequency is Drude's, unscreened. All electrons are taken to have one mean free path λ, which isn't calculated. Correlations that make electrons heavier are left out."], "structure": {"cell": {"a": 3.318, "c": 25.023}, "sites": [["Hf", "4e", 0, 0, 0.154], ["Hf", "4f", "1/3", "2/3", 0.0512], ["Sn", "2c", "1/3", "2/3", 0.25], ["C", "2a", 0, 0, 0], ["C", "4f", "1/3", "2/3", 0.6086]], "relaxed_in": "r²SCAN", "starting_structure": "a calculated one from the Open Quantum Materials Database"}, "values": {"plasma_frequency_eV": 4.24, "rms_fermi_velocity_1e5_m_per_s": 6.29, "resistivity_times_mean_free_path_1e-16_ohm_m2": 18.9, "lowest_plasma_frequency_eV": 4.06, "highest_plasma_frequency_eV": 4.32, "resistivity_times_mean_free_path_along_best_axis_1e-16_ohm_m2": 18.8, "resistivity_times_mean_free_path_along_worst_axis_1e-16_ohm_m2": 19.2}, "ground_state": {"method": "r²SCAN", "program": "dft", "energy_above_hull_meV_per_atom": 0, "magnetic_order": "none"}, "notes_on_the_results": {"notes": ["The plasma frequency is 4.32 eV in the ab plane and 4.06 along c, with a root mean square of 4.24. On their own k-mesh, these sums have 0.26 states per eV and atom at the Fermi level.", "The resistivity times λ is 18.8 × 10⁻¹⁶ Ω m² in the ab plane and 19.2 along c, with a harmonic mean of 18.9."]}, "run_times": {"this_property": ["r²SCAN single point with band energies, 7 runs (16 atoms, 288 k-points): from 12 s (bands at 88 k-points) to 87 s (bands at 320 k-points) on 16 vCPUs, summing to 4.8 min.", "BoltzTraP2, band interpolation and Boltzmann transport, 4 runs (16 atoms, 7 bands): from 7 s (88 irreducible k-points) to 8 s (588 irreducible k-points) on 4 vCPUs, summing to 30 s.", "Together these used 78 vCPU-minutes."]}}